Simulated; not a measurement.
{"formula": "Rb2BaAcF8", "space_group": "I-4m2", "property": "electric field gradients and quadrupole couplings", "method": {"name": "r²SCAN", "program": "dft", "known_error": "In our tests on 74 crystals, none a known magnet or with a U, 83 quadrupole couplings lay typically 10% from the measured ones, but small ones can be far off, and in four salts with nearly degenerate d orbitals Fe's Mössbauer splittings were mostly 1.6 to 3 times too large."}, "notes": ["The gradients are for atoms at rest. Vzz is the tensor's principal value of largest size. A coupling is the size of eQVzz/h, for the isotope's tabulated quadrupole moment Q (Stone, IAEA, INDC(NDS)-0833, 2021). A site's number counts its element's sites in the structure's order.", "We haven't compared a gradient at Ac with measurement, so the known error doesn't cover it.", "The gradients are those of the magnetic state, whose order, uneven filling of the orbitals or slight distortion can give a site a gradient or an asymmetry that the structure's symmetry forbids. Where it makes a site's atoms differ, the largest is given. An NQR line leaves out the hyperfine field of that order, which would split it.", "The values leave out spin–orbit coupling.", "The remaining notes are on the crystal's structure and ground state.", "r²SCAN can give a metal moments that are too large, or that the real one lacks, and can choose the wrong order."], "caution": "Some of these results are doubtful; see the notes after them.", "structure": {"cell": {"a": 6.304, "c": 12.417}, "sites": [["Rb", "2a", 0, 0, 0], ["Rb", "2c", 0, 0.5, 0.25], ["Ba", "2b", 0, 0, 0.5], ["Ac", "2d", 0, 0.5, 0.75], ["F", "16j", 0.2147, 0.2606, 0.6301]], "relaxed_in": "r²SCAN", "starting_structure": "a calculated one from the Alexandria database"}, "values": {"sites": {"Rb1": {"Vzz_1e21_V_per_m2": 0.43, "asymmetry": 0.0, "Vzz_axis": "along c", "isotope": "87Rb", "quadrupole_coupling_size_MHz": 1.4, "highest_NQR_line_MHz": 0.698}, "Rb2": {"Vzz_1e21_V_per_m2": 3.01, "asymmetry": 0.0, "Vzz_axis": "along c", "isotope": "87Rb", "quadrupole_coupling_size_MHz": 9.73, "highest_NQR_line_MHz": 4.86}, "Ba": {"Vzz_1e21_V_per_m2": -5.66, "asymmetry": 0.0, "isotope": "137Ba", "quadrupole_coupling_size_MHz": 32.3, "highest_NQR_line_MHz": 16.1}, "Ac": {"Vzz_1e21_V_per_m2": -8.48, "asymmetry": 0.0}, "F": {"Vzz_1e21_V_per_m2": 4.85, "asymmetry": 0.42}}}, "ground_state": {"method": "r²SCAN", "program": "dft", "energy_above_hull_meV_per_atom": 81, "magnetic_order": "ferromagnetic", "kind_of_order_is_decided_in_this_method": false}, "notes_on_the_results": {"notes": ["At Ba, Ac and F, a coarser mesh of k-points may change the gradient by up to a quarter, or by 0.04 × 10²¹ V/m² where it is small.", "The remaining notes are on the crystal's structure and ground state.", "The magnetic order is undecided, since a rougher run with opposed spins, which are slight within the atomic spheres, ended near or below parallel spins and wasn't followed up.", "The ground state's Fermi level lies less than 0.1 eV below a gap of about 7.3 eV, with 1 hole between them for every 12 atoms. The crystal's carriers and moments are those of holes in its anions' p bands. A functional without exact exchange spreads such holes too far, and so can a hybrid on the same symmetric structure. A real crystal would probably trap them, on single anions or in bonds between two, and not be a magnetic metal.", "Spin–orbit coupling takes the ground state's density of states at the Fermi level from 1.17 to 0.94 per eV per atom. So large a change may come from a sharp peak, and is then unreliable."]}, "run_times": {"this_property": ["r²SCAN single point with electric field gradients, 2 runs (12 atoms, spin-polarised): 44 s (392 k-points) and 56 s (800 k-points) on 16 vCPUs (Intel Xeon)."]}}